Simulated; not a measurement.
{"formula": "La5Al2Sn", "space_group": "I4/mcm", "property": "orbital make-up of the electronic states", "method": {"name": "r²SCAN, with Löwdin's projections of the states", "program": "our DFT code", "known_error": "In our tests on 61 crystals, our DFT code and VASP agreed within 0.05 eV on a centre and 1 point on a share nine times in ten, but another choice of orbitals often changes a share by 10 to 60% of itself, and typically moves a centre by 0.1 eV, or by 0.3 for an early metal's d and 0.7 for a metal's p."}, "notes": ["Our DFT code projects the states on free atoms' orbitals, made orthogonal by Löwdin's method, and our own script averages over energy, so counts and shares are approximate.", "The values leave out spin–orbit coupling.", "The remaining notes are on the crystal's structure and ground state.", "r²SCAN can give a metal moments that are too large, or that the real one lacks, and can choose the wrong order."], "structure": {"cell": {"a": 8.549, "c": 13.993}, "sites": [["La", "4c", 0, 0, 0], ["La", "16l", 0.1729, 0.6729, 0.1487], ["Al", "8h", 0.3842, 0.8842, 0], ["Sn", "4a", 0, 0, 0.25]], "relaxed_in": "r²SCAN", "starting_structure": "a calculated one from the Alexandria database"}, "values": {"filled_shells": null, "shares_at_the_fermi_level_percent": null}, "ground_state": {"method": "r²SCAN", "program": "our DFT code", "energy_above_hull_meV_per_atom": 5, "magnetic_order": "ferromagnetic"}, "notes_on_the_results": {"notes": ["A run for this analysis departs from the ground state's: a moment differs by 0.22 μB. So one of the two isn't converged, or they are in different states. For that reason its figures, which follow, don't count as the crystal's values. Filled states per atom, of the shells that this analysis covers, with their centre, and in brackets their mean energies around the 10% and the 90% mark: La 5d, 2.1 electrons at −1.27 eV (−4.11 to −0.18); La 4f, 0.1 electrons at −0.85 eV (−2.70 to −0.13); Al 3p, 2.2 electrons at −1.19 eV (−3.21 to −0.32); Sn 5s, 1.3 electrons at −7.05 eV (−7.26 to −6.36); Sn 5p, 3.0 electrons at −1.71 eV (−2.47 to −0.74). Energies are from the Fermi level, and states are counted down to −12 eV, or −17 for La 5d, Al 3p, Sn 5s and Sn 5p. A shell may have gaps between its marks, and a little weight in a distant band can pull either one far out. The d shell of La is wide enough to take in part of its neighbours' states, so its count can be too high. The f shell of La is empty in the free atom, so what is counted in it is mixed in from other states, and depends much on the projection.", "A run for this analysis departs from the ground state's: a moment differs by 0.22 μB. So one of the two isn't converged, or they are in different states. For that reason its figures, which follow, don't count as the crystal's values. States at the Fermi level, per eV and per atom of each element: La 5d 0.870, La 4f 0.070, Al 3p 0.375, Sn 5s 0.008 and Sn 5p 0.132. So the states there are 72% La 5d, 6% La 4f, 12% Al 3p, 2% Sn 5p and 7% in other orbitals. The d shell of La is wide enough to take in part of its neighbours' states, so its share can be too high. The f shell of La is empty in the free atom, so its share depends much on the projection. All the states, of both spins, per eV and atom: 0.755 at the Fermi level. Below it they average 1.044 over 0.3 eV and 0.997 over 1.5 eV, and above it 1.054 and 1.185. Within 1.5 eV of the Fermi level, and averaged over about 0.1 eV, that density is highest (1.94) at the upper end of that range. It is lowest (0.66) at −1.35 eV."]}, "run_times": {"this_property": ["Our DFT code, r²SCAN single point with density of states, 4 runs (16 atoms, 10×10×10 k-mesh for the density of states, spin-polarised): from 1.9 min (5×5×5 k-mesh) to 6.1 min (8×8×8 k-mesh) on 16 vCPUs (AMD EPYC), summing to 15 min."]}}